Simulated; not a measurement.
{"formula": "NaZnCrF6", "space_group": "P-31c", "property": "magnetic ground state among collinear orders", "method": {"name": "r²SCAN+U (U = 1 eV on Cr)", "program": "dft", "known_error": "On oxides and halides with a U in our tests, it told rightly whether a magnet has a net moment or is an antiferromagnet in 158 of 184, missed measured ordered moments by 0.3 μB on average, and gave an order to 10 of 11 that really have none. Its competing phases and elements may have used any of our builds. Put on one zero, their energies agreed within 0.13 meV per atom in nine of ten, but about one magnetic run in fifty ended in another state."}, "notes": ["The moments are spins alone, and a site's is that within a sphere whose radius is about 0.4 of its atom's shortest bond.", "In our tests on five chlorides and bromides, the gap in r²SCAN with a U was up to 1.5 eV too narrow. We have tested no fluoride, whose gap may be several eV too narrow."], "caution": "Some of these results are doubtful; see the notes after them.", "structure": {"cell": {"a": 5.219, "c": 9.598}, "sites": [["Na", "2b", 0, 0, 0], ["Zn", "2c", "1/3", "2/3", 0.25], ["Cr", "2d", "2/3", "1/3", 0.25], ["F", "12i", 0.017, 0.3687, 0.6407]], "relaxed_in": "r²SCAN+U (U = 1 eV on Cr)", "starting_structure": "a calculated one from the Alexandria database"}, "values": {"magnetic_order": "ferromagnetic", "kind_of_order_is_decided_in_this_method": false, "net_moment_μB_per_formula_unit": 3.0, "magnetisation_T": 0.31, "site_moments_μB": {"Cr": 2.42}, "list_of_orders": [{"order": "spins opposed in 2/3 of the Cr–Cr pairs at 5.22 Å and 1/3 at 5.67 Å", "energy_meV_per_magnetic_atom": -0.1}, {"order": "spins opposed in 2/3 of the Cr–Cr pairs at 5.22 Å and half at 5.67 Å", "energy_meV_per_magnetic_atom": -0.1}, {"order": "spins opposed in 2/3 of the Cr–Cr pairs at 5.22 Å and 2/3 at 5.67 Å", "energy_meV_per_magnetic_atom": -0.1}, {"order": "parallel spins", "energy_meV_per_magnetic_atom": 0}]}, "ground_state": {"method": "r²SCAN+U", "program": "dft", "energy_above_hull_meV_per_atom": 3}, "notes_on_the_results": {"notes": ["By their coarse meshes of k-points, the list's energies can be several meV off.", "The lowest orders that were compared lie within 1 meV per magnetic atom of each other, so in this method the crystal would order only below about 10 K, if at all, unless other pairs of spins couple more strongly.", "The magnetic order is undecided, since the lowest states are too close to rank with confidence. One of them has opposed spins and no net moment, and the values are for another.", "No state is clearly lower than this one, of those found from seven collinear starts. The list's distances and energies, per Cr, are from rougher runs with fewer k-points, on the structure relaxed from parallel spins. With the full k-points, and relaxed only where that promised a gain, the best other state lies 0.1 meV per Cr lower. That is so slight that parallel spins are shown by convention. The list leaves out further states, from 0.0 up."]}}